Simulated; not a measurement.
{"formula": "Cs2Li2NiF6", "space_group": "C2/m", "property": "effective masses", "method": {"name": "r²SCAN+U without spin–orbit coupling or phonons, as the bare bands' conductivity masses, averaged over each edge's carriers at 300 K", "program": "The DFT code and BoltzTraP2 26.3.1"}, "notes": ["A carrier's mass is the harmonic mean over directions.", "The distance to the next band is the least at one k-point, among the states within 0.1 eV of the edge.", "A density-of-states mass is that of one band with both spins which would hold as many carriers.", "The moments are held in their order, which a real crystal may have lost at 300 K. Another order, even of nearly the same energy, can halve or double a heavy mass.", "These masses can depend strongly on the U, and with the same U two codes differed by a quarter in one of our tests. Real carriers in such a crystal may hop as small polarons, which are left out.", "Coordinates of k are in the reciprocal axes of the conventional cell.", "The remaining notes are on the crystal's structure and ground state.", "In our tests on five chlorides and bromides, the gap in r²SCAN with a U was up to 1.5 eV too narrow. We have tested no fluoride, whose gap may be several eV too narrow.", "r²SCAN+U can choose the wrong magnetic order, or give one to a crystal that really has none."], "caution": "Some of these results are doubtful; see the notes after them.", "structure": {"cell": {"a": 10.398, "b": 6.013, "c": 7.163, "beta": 133.24}, "sites": [["Cs", "4i", 0.228, 0, 0.7203], ["Li", "4i", 0.4934, 0, 0.3265], ["Ni", "2a", 0, 0, 0], ["F", "4i", 0.3005, 0, 0.3071], ["F", "8j", 0.0055, 0.2344, 0.8071]], "relaxed_in": "r²SCAN+U (U = 2.4 eV on Ni)", "starting_structure": "a calculated one from the Alexandria database"}, "values": {"electron_mass_mₑ": 10, "electron_masses_by_direction_mₑ": {"normal to the bc plane": 4.2, "along b": 33, "along c": 45}, "electron_density_of_states_mass_mₑ": 6.3, "effective_density_of_conduction_states_at_300_K_per_cm3": 4e+20, "conduction_bottom_at": "zone-boundary point k = (1, 0, 0)", "distance_to_the_next_conduction_band_of_its_spin_eV": 0.59, "distance_to_the_conduction_bottom_of_the_other_spin_eV": 1.94, "hole_mass_mₑ": 27, "hole_masses_by_direction_mₑ": {"at 14° from the normal to the ab plane": 22, "along b": 28, "at 14° from a": 31}, "hole_density_of_states_mass_mₑ": 15, "effective_density_of_valence_states_at_300_K_per_cm3": 1.5e+21, "valence_top_at": "Γ", "distance_to_the_next_valence_band_of_its_spin_eV": 0.12, "distance_to_the_valence_top_of_the_other_spin_eV": 0.13}, "ground_state": {"method": "r²SCAN+U", "program": "dft", "energy_above_hull_meV_per_atom": 64, "magnetic_order": "ferromagnetic", "kind_of_order_is_decided_in_this_method": false}, "notes_on_the_results": {"notes": ["HSE06 puts the valence top near k = (0, 0.21, 0), so the holes' masses may differ from these.", "The remaining notes are on the crystal's structure and ground state.", "The magnetic order is undecided, since the lowest states are too close to rank with confidence.", "The gap depends on the order: in r²SCAN+U and on the same k-points, another state, with opposed spins and no net moment, has a gap that is 0.09 eV wider."], "on_the_method": {"known_error": "We have no test on magnets or on bands as narrow as its electrons' and holes', whose masses depend strongly on the functional and the U, and whose real carriers often hop as small polarons."}}, "run_times": {"this_property": ["r²SCAN+U single point with band energies, 5 runs (11 atoms, 6×6×6 k-mesh, spin-polarised): from 19 s (bands at 1 k-point) to 43 s (bands at 100 k-points) on 16 vCPUs (Intel Xeon), summing to 2.5 min.", "BoltzTraP2, band interpolation and Boltzmann transport (11 atoms, 5 bands, 363 irreducible k-points): 5 s on 4 vCPUs (AMD EPYC).", "Together these used 41 vCPU-minutes."]}}